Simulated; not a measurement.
{"molecule": "Ni(MeCp)(OH)", "what": "The cross section and rate for the ionisation of hydroxo(methylcyclopentadienyl)nickel by electrons, with its polarisability, in the gas", "formula": "C6H8NiO", "ligands": {"MeCp": "methylcyclopentadienyl", "OH": "hydroxo"}, "about": "Each species is calculated as one molecule in vacuum, in its lowest form found. Molecules are chosen to fill series, and some have never been made.", "series": ["The ions of Ni(OH)X, in the gas", "The ions of Ni(MeCp)X, in the gas", "The ions of Ni(MeCp)₂₋ₙ(OH)ₙ, in the gas"], "method": {"structure": "The lowest form found of the neutral, a triplet, from starts that the learned potential OrbMol-v2 proposed. It was relaxed in ωB97X-D3(BJ), in PySCF.", "cross_section": "The binary-encounter-Bethe (BEB) model of Kim and Rudd (Phys. Rev. A 50, 3954), a formula with no fitted constant, on the binding and kinetic energies of Hartree–Fock orbitals from PySCF 2.15.1. Those are in def2-TZVP. The level with the largest share (88%) of the orbital that ωB97X-D3(BJ)'s ion lacks is moved to ωB97M-V's vertical ionisation energy, as is any that lies above that, and the others keep Hartree–Fock's energies, which are often too deep. The rates depend strongly on those levels, so they're rougher than the peak. It's the total over all the ions that a collision gives, but leaves out excitation followed by autoionisation. Orbitals of like energies are listed together. Atoms beyond Ne have that basis uncontracted, and SBKJC core potentials, after Huo and Kim (Chem. Phys. Lett. 319, 576). Ionisation from those cores is left out.", "on_G₀W₀'s_levels": "The same sum, on ωB97X-D3(BJ)'s orbitals in that basis, with their binding energies from PySCF's G₀W₀ (density-fitted, by analytic continuation), and with no level moved. Each estimates a band of the photoelectron spectrum, without spin–orbit coupling, though beyond about 20 eV a real band often breaks up into satellites. Levels that DFT puts deeper than 40 eV only keep DFT's energies, and are marked so. A level's make-up is Löwdin's, in the free atoms' orbitals. Each spin has levels of its own, which only roughly stand for the ion's multiplets.", "dipole_and_polarisability": "ωB97M-V without its VV10 term, in PySCF, with all electrons in x2c-TZVPPall and diffuse functions. The polarisability is the electronic part alone, from the dipole in small static fields."}, "checks_against_measurements": ["On 1 measured peak cross section of a transition metal's compound, BEB on Hartree–Fock's levels is off by 0.30 Å² (2.0%), but that is too few to judge. BEB on G₀W₀'s levels is off by 9.7%.", "The rates, and the cross sections away from the peak, aren't checked.", "On 23 measured first photoelectron bands of transition metals' compounds (mostly closed shells), G₀W₀ is off by a mean of 0.25 eV (2.6%) and at most 0.7 eV, which passes the limit of 5% that was set beforehand. Their deeper levels aren't checked.", "On 16 measured polarisabilities (of hydrides, halides, three metallocenes and OsO4), ωB97M-V is off by a mean of 0.31 Å³ (3.6%), which passes the limit of 6% that was set beforehand, as do its trends. It had no case like this one, so this counts as unchecked."], "doubts": ["Some of these results are doubtful; see the notes after them."], "vertical_ionisation_energy_eV": {"ωB97M-V": 8.12, "PBE0-D3(BJ)": 8.02, "r²SCAN-D4": 7.67, "B2GP-PLYP-D3(BJ)": 8.3, "CCSD(T)": 8.08}, "Hartree–Fock_orbitals_[binding_eV,kinetic_eV,electrons]": [[8.5, 39.2, 1, "moved to the ionisation energy"], [8.9, 40.2, 1], [9.2, 35.1, 1], [9.4, 33.9, 1], [11.7, 61.3, 1], [12.2, 63.6, 3], [13.7, 37.6, 2], [14.3, 41.6, 2], [14.6, 28.3, 2], [14.8, 127.7, 1], [15.0, 39.2, 2], [15.0, 59.8, 1], [15.2, 52.9, 1], [15.5, 98.5, 1], [15.9, 107.6, 1], [15.9, 122.6, 1], [16.1, 29.3, 2], [16.1, 158.1, 1], [16.2, 80.1, 1], [18.1, 94.0, 1], [18.1, 193.9, 1], [18.2, 230.3, 1], [18.6, 92.2, 1], [19.1, 75.7, 1], [19.7, 122.6, 1], [20.1, 43.7, 1], [20.3, 108.6, 1], [20.5, 37.3, 1], [20.5, 127.0, 1], [20.7, 200.0, 1], [20.8, 167.2, 1], [24.8, 39.4, 1], [24.9, 44.2, 1], [26.4, 41.1, 1], [26.6, 45.5, 1], [27.9, 38.9, 2], [32.4, 38.6, 2], [33.8, 73.2, 2], [85.8, 125.5, 3], [92.3, 127.3, 2], [94.2, 128.1, 1], [132.4, 66.2, 1], [138.4, 66.9, 1], [305.9, 435.9, 12], [557.4, 794.4, 2]], "BEB_cross_section_Å²": {"10 eV": 0.374, "12 eV": 1.03, "15 eV": 2.32, "20 eV": 5.46, "30 eV": 10.4, "50 eV": 15.1, "70 eV": 16.5, "100 eV": 16.6, "200 eV": 13.9, "500 eV": 8.68, "1000 eV": 5.41}, "its_peak": {"eV": 84, "Å²": 16.7}, "BEB_rate_coefficient_for_Maxwellian_electrons_m³_per_s": {"kT = 2 eV": {"value": 5.4e-16, "with_the_methods'_highest_and_lowest_ionisation_energies": [5.2e-16, 6.1e-16]}, "kT = 3 eV": {"value": 3.6e-15, "with_the_methods'_highest_and_lowest_ionisation_energies": [3.6e-15, 3.9e-15]}, "kT = 5 eV": {"value": 2.1e-14, "with_the_methods'_highest_and_lowest_ionisation_energies": [2.1e-14, 2.2e-14]}, "kT = 10 eV": {"value": 1.1e-13, "with_the_methods'_highest_and_lowest_ionisation_energies": [1.1e-13, 1.1e-13]}}, "on_G₀W₀'s_levels": {"G₀W₀_levels_[binding_eV,kinetic_eV,electrons,make-up]": [[8.2, 69.6, 2, "77% C 2p"], [9.1, 51.4, 1, "72% C 2p"], [9.4, 47.7, 1, "69% C 2p, 22% O 2p"], [9.7, 173.3, 1, "67% Ni 3d, 24% O 2p"], [9.9, 122.2, 1, "43% Ni 3d, 41% O 2p"], [10.0, 185.7, 2, "74% Ni 3d"], [10.4, 82.9, 1, "68% O 2p"], [10.5, 70.3, 1, "76% O 2p"], [10.8, 131.8, 1, "50% O 2p, 41% Ni 3d"], [11.1, 210.1, 3, "81% Ni 3d"], [12.7, 57.5, 1, "63% C 2p, 24% H 1s"], [12.8, 38.7, 1, "71% C 2p, 26% H 1s"], [13.0, 73.5, 2, "65% C 2p"], [13.0, 100.0, 1, "48% C 2p, 29% Ni 3d"], [13.1, 40.6, 1, "86% C 2p"], [13.5, 30.3, 2, "73% C 2p"], [13.7, 135.7, 1, "51% Ni 3d, 31% C 2p"], [13.9, 37.4, 2, "72% C 2p, 24% H 1s"], [14.1, 115.9, 1, "42% Ni 3d, 37% C 2p"], [14.6, 51.5, 1, "55% C 2p, 29% H 1s"], [14.9, 30.3, 2, "64% C 2p, 25% H 1s"], [14.9, 41.5, 1, "66% C 2p"], [15.6, 65.9, 1, "53% O 2p"], [15.8, 72.6, 1, "50% O 2p"], [17.1, 38.3, 2, "58% C 2p, 20% H 1s"], [18.1, 35.1, 3, "51% C 2p, 24% H 1s"], [18.4, 36.9, 1, "51% C 2p, 24% C 2s"], [21.7, 40.8, 2, "46% C 2s, 30% C 2p"], [22.8, 42.6, 2, "55% C 2s, 30% C 2p"], [24.2, 39.1, 2, "57% C 2s, 24% C 2p"], [27.4, 40.5, 2, "62% C 2s, 24% C 2p"], [28.9, 72.7, 2, "72% O 2s"], [73.8, 125.2, 3, "100% Ni 3p", "DFT's"], [75.8, 126.3, 2, "100% Ni 3p", "DFT's"], [77.4, 126.6, 1, "99% Ni 3p", "DFT's"], [114.8, 65.9, 1, "98% Ni 3s", "DFT's"], [117.2, 66.4, 1, "98% Ni 3s", "DFT's"], [280.0, 435.5, 12, "99% C 1s", "DFT's"], [521.6, 793.9, 2, "100% O 1s", "DFT's"]], "BEB_cross_section_Å²": {"10 eV": 0.323, "12 eV": 1.14, "15 eV": 2.91, "20 eV": 6.74, "30 eV": 12.6, "50 eV": 17.9, "70 eV": 19.5, "100 eV": 19.6, "200 eV": 16.6, "500 eV": 10.4, "1000 eV": 6.49}, "its_peak": {"eV": 86, "Å²": 19.7}, "BEB_rate_coefficient_for_Maxwellian_electrons_m³_per_s": {"kT = 2 eV": 6e-16, "kT = 3 eV": 4.3e-15, "kT = 5 eV": 2.6e-14, "kT = 10 eV": 1.3e-13}, "agreement": "Its first level, at 8.13 eV, is within 1% of ωB97M-V's vertical ionisation energy. Its peak is 18% above that on Hartree–Fock's levels, and its rate at kT = 3 eV is 17% above theirs."}, "in_ωB97M-V": {"dipole_moment_D": 2.2, "mean_polarisability_Å³": 14.0}, "atoms_in_ωB97X-D3(BJ)_Å": "Ni 0.000 0.000 0.000; C 1.252 1.586 -0.765; C 1.030 1.822 0.626; C 0.380 3.034 1.231; C 1.559 0.702 1.333; C 2.105 -0.215 0.388; C 1.915 0.333 -0.911; H 0.946 2.249 -1.575; H -0.121 2.784 2.179; H 1.130 3.813 1.443; H -0.368 3.466 0.550; H 1.528 0.565 2.415; H 2.571 -1.173 0.620; H 2.211 -0.130 -1.853; O -1.691 -0.470 0.147; H -2.363 -0.009 0.652", "notes_on_the_results": {"doubts": ["In ωB97M-V, Ni(MeCp)(OH)⁺ at the neutral's structure is a mixture of spins (⟨S²⟩ is 1.23, against 0.75 for a pure doublet), and no energy is corrected for that."]}, "run_times": ["ωB97X-D3(BJ) relaxations of a neutral species, with its vibrations, and its single points in four functionals and with spin–orbit coupling, and its ions at that structure, its Hartree–Fock orbitals and its dipole in small fields, in PySCF (16 atoms): 2,218 s on 8 vCPUs (AMD EPYC).", "ωB97X-D3(BJ) single points of a neutral and its cation, with the neutral's Hartree–Fock orbitals and G0W0 levels, in PySCF (16 atoms): 431 s on 8 vCPUs (AMD EPYC)."]}